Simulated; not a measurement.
{"formula": "Mn2Pt5Cu", "space_group": "I4/mmm", "property": "optical response and colour of a metal", "method": {"name": "r²SCAN", "program": "dft", "known_error": "In our tests on 21 metals, its reflectance near 633 nm missed the measured one by 4 percentage points in the median, but by 19 to 28 in copper, TiN and AuAl₂, and in an earlier test by 38 in VN."}, "notes": ["The spectrum is that of independent particles, without local fields or spin–orbit coupling. The free electrons' damping isn't calculated, but taken as 0.1 eV. The transitions between bands are smeared by 0.1 eV, and their lifetimes, which would smooth peaks and dips, are left out.", "A reflectance is a flat surface's at normal incidence, and the colour is that of its mirror reflection in daylight. They and ε are means over polarisations. The film is free-standing and has that mean ε, and the sunlight is AM1.5G. The sphere is far smaller than the wavelength, and a value for a range is a mean over photon energy. The dip is the lowest clear local minimum from 390 to 750 nm, and its place is only rough.", "These are the figures of the magnetic order that is given, and can change much with that order. The plasma energy and colour can be far off if the moments are false.", "The lowest plasmon is taken as the first energy at which ε₁ rises through zero with an ε₂ under 2, or under 5 if that zero is sharp.", "The remaining notes are on the crystal's structure and ground state.", "r²SCAN can give a metal moments that are too large, or that the real one lacks, and can choose the wrong order."], "structure": {"cell": {"a": 5.523, "c": 7.634}, "sites": [["Mn", "4c", 0, 0.5, 0], ["Pt", "2a", 0, 0, 0], ["Pt", "8f", 0.25, 0.25, 0.25], ["Cu", "2b", 0, 0, 0.5]], "relaxed_in": "r²SCAN", "starting_structure": "a guess, made by putting other elements into another crystal's structure, and relaxing or resizing it with learned potentials"}, "values": {"unscreened_plasma_energy_of_free_electrons_eV": 5.38, "least_unscreened_plasma_energy_over_polarisations_eV": 4.76, "polarisation_of_plasmon_and_onset": "across c", "lowest_plasmon_eV": null, "interband_onset_eV": null, "reflectance_percent": {"450 nm": 60, "550 nm": 58, "633 nm": 61, "650 nm": 60}, "permittivity_at_633_nm": {"ε1": -2.0, "ε2": 29}, "dip_in_reflectance": {"wavelength_nm": 480, "reflectance_percent": 57}, "interband_ε2": {"0.5 eV": 75, "0.75 eV": 44, "1 eV": 29, "1.25 eV": 24, "1.5 eV": 25, "2 eV": 28, "3 eV": 18, "5 eV": 5.3}, "plasmonic_quality_−ε1/ε2_at_633_nm": 0.07, "colour_CIELAB": {"L*": 81, "a*": 2, "b*": -1, "C*": 2}, "sunlight_absorbed_by_an_opaque_piece_percent": 36, "daylight_through_a_10_nm_film_percent": 17, "width_of_hyperbolic_range_eV": 0.0, "absorption_of_a_small_sphere_in_water_um2_per_um3": {"400 to 700 nm": 11, "700 to 1350 nm": 4.9}, "mean_interband_ε2_from_800_to_2500_nm": 36}, "ground_state": {"method": "r²SCAN", "program": "dft", "energy_above_hull_meV_per_atom": 0, "magnetic_order": "ferromagnetic"}, "notes_on_the_results": {"notes": ["The free electrons' plasma energy is 5.38 eV (5.7 across c and 4.8 along c). The plasmon is given for light polarised across c, where the crystal conducts best. That polarisation's ε₁ first rises through zero at 8.76 eV, but with an ε₂ of 3.4 that is too damped to count as a plasmon. With such a loss a zero counts only if its width is under a fifth of its energy, and this one's width is more than that energy. That polarisation has no plasmon up to 24 eV.", "For light polarised across c, the ε₂ of the transitions between bands is already over 1 at 0.3 eV, the lowest energy that is looked at, so no onset is given.", "At 633 nm, depending on the polarisation, it reflects 59% across c and 64% along c, a contrast of 4 points by the unrounded values.", "The absorption of a small sphere of it in water has no strong, clear peak between 0.5 and 5 eV, but rises to 101 μm² per μm³ by 5 eV. The sphere's plasmon needs ε₁ near −3.5 and a small ε₂.", "From 1.26 eV to 1.93 eV, ε₁ is negative for one polarisation and positive for another. But to count as hyperbolic it has to be larger in size than ε₂ in both, and no such range is 0.05 eV wide. Within that stretch it comes nearest at 1.43 eV, where ε is −4.9 + 24i across c and 5.1 + 26i along c."]}, "run_times": {"this_property": ["r²SCAN single point with independent-particle optics (8 atoms, 10×10×10 k-mesh, 148 bands, k·p interpolation between the k-points, spin-polarised): 5.1 min on 4 vCPUs (AMD EPYC)."]}}